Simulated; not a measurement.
{"material": "ZrO2 with Ce on 6.25% of the cation sites, as a (111) film at -3% biaxial strain", "series": ["Fluorite oxides with 2 Ce on cation sites, in a cell of 32 formula units, as a (111) film at -3% strain: the host changes", "ZrO2 with 2 X on cation sites, in a cell of 32 formula units, as a (111) film at -3% strain: the element X changes", "ZrO2 with 2 Ce on cation sites, in a cell of 32 formula units, as a (111) film: the strain changes"], "method": "Plane-wave PAW DFT in our DFT code, with static nuclei, in a neutral periodic cell of 32 formula units, Zr30Ce2O64. Structures were searched with the learned potential PET-MAD, which also proposed the steps, and relaxed on r²SCAN+rVV10's forces at the k-point (¼, ¼, ¼). Values in r²SCAN, PBEsol and LDA are each relaxed again in that functional, on its own lattice, and HSE06's are single points on the r²SCAN+rVV10 structures. Energies, gaps and charges are taken on four k-points that include Γ, after a search for lower electronic states, which also tries spin in the main method, and in the others if the gap is narrow. A gap is between the last filled and the first empty level there, a defect's included. The smooth cutoff is centred at 570 eV, or 510 eV in HSE06. The film is a bulk cell with no surfaces, whose plane is held at this strain from the same composition's stress-free polar phase (positive is tensile). It can stretch and shear out of that plane. The polar phase's long axis is a, its polar and spacer layers alternate along b, and its polar axis is c. Space groups are those of the pure oxides. The starting state was tested for a plateau by relaxing its atoms further, towards 0.001 eV/Å, and then its cell if they moved, and any fall of over 0.5 meV per formula unit was kept. The reversed states and any minimum on a route weren't tested so. The cations are in one fixed quasi-random arrangement. Coordinations are Hoppe's effective ones, with their weighted bond lengths. The dopants' and vacancies' sites aren't searched again in the reversed state, so it can differ in energy. Uniform reversal is a climbing elastic band on which the rows of anions along c are held in step, as is the ions' net shift along a and b. The atoms are otherwise free. A barrier is its top over the starting state. That top wasn't tested for a second unstable direction, so a lower way may lie beside it. The polarisation is half the charge that a reversal moves along c, by Berry phases. Those phases, and the images' and the reversed state's energies, are at (¼, ¼, ¼). The steepest slope is the field along c at which the band's own path would run downhill throughout. Nothing is relaxed in a field, so it only estimates the intrinsic coercive field. Real films switch by nuclei and moving walls, at lower fields. The free path holds no atoms, and its barrier depends on the cell's size. It was searched with PET-MAD, on which its way between the saddles rests. The other methods have only the saddle that is highest in the main one.", "known_errors": ["The checks against measurements give mean differences, for r²SCAN+rVV10 unless another method is named. Our marks were set beforehand. A value's is in brackets, and changes between compositions or stresses have to be within 50% of their size, with 80% going the right way.", "The polarisation by the tetragonal route, against spontaneous ones inferred from Y-doped HfO2 films: 12% off on 3 values (mark 20%). This met our marks.", "That polarisation, against √3 times the remanent one of (111) HfO2 films with Ce, Y or Zr: 2.1 times as large on 5 values (mark 20%); the changes are 46% off; 2 of 2 go the right way. This missed our marks. A remanent value counts only the part of a film that is polar and switches.", "The steepest slope of a uniform reversal's energy against its polarisation, on the route where it's least, against the coercive fields along c of (111) HfO2 films with Ce, Y or Zr: 7.7 times as large on 5 values (mark 50%). This missed our marks. Films switch by nuclei and moving walls.", "Barriers have no measured values. Other dopants weren't checked, nor the effects of vacancies or strain.", "VASP's r²SCAN+rVV10 differs by 4% on 22 barriers (of 74 meV per formula unit on average).", "In undoped crystals, on 24 barriers (of 106 meV per formula unit on average), the differences from the RPA are 5% for r²SCAN+rVV10, 7% for r²SCAN, 5% for PBEsol, 9% for LDA and 12% for HSE06.", "The free path is searched twice, the second time harder, and the lower sound one is kept. ", "Our DFT code warns that the Berry phases' mesh is coarse, but 2×2×4 k-points changed 15 polarisations by 0.3% at most.", "Another quasi-random arrangement of the dopants changed 48 uniform barriers by 11% on average, and 37 meV per formula unit at most."], "doubts": ["Some of these results are doubtful; see the notes after them."], "starting_state": {"r²SCAN+rVV10": {"a_b_c_A": [5.213, 5.043, 5.074], "angles_deg": [87.5, 87.8, 87.9], "volume_per_cation_site_A3": 33.27, "by_element": {"Ce": {"coordination": 6.8, "bond_A": 2.249, "bader_charge_e": 2.41}, "Zr": {"coordination": 6.7, "bond_A": 2.126, "bader_charge_e": 2.68}, "O": {"coordination": 3.4, "bond_A": 2.131, "bader_charge_e": -1.33}}, "mean_anion_shifts_from_fluorite_A": {"tetragonal_along_a": 0.342, "polar_along_c": 0.287, "antipolar_along_c": 0.28}, "mean_stress_in_the_plane_GPa": -12.4}, "gap_eV": {"r²SCAN+rVV10": 2.49, "HSE06": 4.11}}, "uniform_reversal": {"by the tetragonal structure": {"motion": "The threefold oxygens go back through their fluorite sites, and the same layers end polar.", "barrier_meV_per_formula_unit": {"r²SCAN+rVV10": 26.8, "r²SCAN": 23.1, "PBEsol": 24.0, "LDA": 24.6, "HSE06": 20.3}, "polarisation_uC_per_cm2": {"r²SCAN+rVV10": 56.8, "r²SCAN": 54.0, "PBEsol": 56.4, "LDA": 58.4}, "steepest_slope_as_a_field_there_and_back_MV_per_cm": {"r²SCAN+rVV10": [11.4, 8.4], "r²SCAN": [11.6, 7.5], "PBEsol": [11.1, 8.0], "LDA": [12.7, 10.0]}, "reversed_state's_energy_meV_per_formula_unit": {"r²SCAN+rVV10": 9.9, "r²SCAN": 10.5, "PBEsol": 10.1, "LDA": 10.6}, "r²SCAN+rVV10": {"band": "It began as a straight one by the undistorted tetragonal structure, since a band by way of the relaxed tetragonal minimum was higher.", "note": "A structure on the way lies below both polar states, so they're only metastable against it.", "polarisation_normal_to_the_film_uC_per_cm2": 34.3, "anions'_mean_travel_against_the_cations_A": 0.598, "effective_charge_of_an_anion_over_that_travel_e": -1.97, "images": {"charge_switched_uC_per_cm2": [0.0, 7.5, 15.5, 24.9, 36.2, 46.4, 56.3, 65.7, 78.4, 89.8, 98.0, 105.9, 113.6], "energy_meV_per_formula_unit": [0.0, 4.0, 10.1, 9.6, -21.3, -26.3, -10.0, 17.1, 26.9, 22.8, 14.3, 9.9], "largest_force_left_eV_per_A": 0.04}}, "top": {"r²SCAN+rVV10": {"a_b_c_A": [5.245, 5.06, 5.092], "angles_deg": [87.1, 87.3, 87.4], "volume_per_cation_site_A3": 33.67, "by_element": {"Ce": {"coordination": 6.8, "bond_A": 2.246, "bader_charge_e": 2.4}, "Zr": {"coordination": 6.4, "bond_A": 2.12, "bader_charge_e": 2.69}, "O": {"coordination": 3.2, "bond_A": 2.126, "bader_charge_e": -1.33}}, "mean_anion_shifts_from_fluorite_A": {"tetragonal_along_a": 0.315, "polar_along_c": -0.18, "antipolar_along_c": -0.155}, "mean_stress_in_the_plane_GPa": -10.8}, "gap_eV": {"r²SCAN+rVV10": 2.65, "HSE06": 4.28}}}, "with the layers changing roles": {"motion": "The spacer layers turn polar as the polar ones turn into spacers. Halfway is the Pbcn structure, or the tetragonal one where the antipolar shift vanishes.", "barrier_meV_per_formula_unit": {"r²SCAN+rVV10": 10.9, "r²SCAN": 7.8, "PBEsol": 8.7, "LDA": 7.9, "HSE06": 5.1}, "HSE06_along_the_band": {"about": "The r²SCAN+rVV10 top is image 10, where the start is 0. HSE06 was run on each inner image whose r²SCAN+rVV10 energy over the start is positive and exceeds 80% of HSE06's at that top, and its highest counts as its top. Its own path wasn't relaxed.", "energy_by_image_meV_per_formula_unit": {"1": 0.8, "2": 5.1, "10": 5.1, "11": 0.8}}, "polarisation_uC_per_cm2": {"r²SCAN+rVV10": 54.6, "r²SCAN": 52.3, "PBEsol": 54.5, "LDA": 56.2}, "steepest_slope_as_a_field_there_and_back_MV_per_cm": {"r²SCAN+rVV10": [8.3, 8.3], "r²SCAN": [7.9, 7.9], "PBEsol": [8.1, 8.1], "LDA": [10.0, 10.0]}, "reversed_state's_energy_meV_per_formula_unit": {"r²SCAN+rVV10": 0.0, "r²SCAN": 0.0, "PBEsol": 0.0, "LDA": 0.0}, "antipolar_shift_near_halfway_A": {"r²SCAN+rVV10": 0.01, "r²SCAN": 0.02, "PBEsol": 0.01, "LDA": 0.01}, "r²SCAN+rVV10": {"note": "A structure on the way lies below both polar states, so they're only metastable against it.", "polarisation_normal_to_the_film_uC_per_cm2": 33.0, "anions'_mean_travel_against_the_cations_A": 0.575, "effective_charge_of_an_anion_over_that_travel_e": -1.97, "images": {"charge_switched_uC_per_cm2": [0.0, 10.1, 20.1, 32.7, 43.9, 52.2, 54.7, 57.2, 65.5, 76.6, 89.2, 99.2, 109.3], "energy_meV_per_formula_unit": [0.0, 6.3, 11.1, 0.4, -18.4, -28.0, -28.6, -28.0, -18.4, 0.5, 11.1, 6.3, 0.0], "largest_force_left_eV_per_A": 0.04}}, "top": {"r²SCAN+rVV10": {"a_b_c_A": [5.235, 5.067, 5.104], "angles_deg": [86.9, 87.2, 87.4], "volume_per_cation_site_A3": 33.73, "by_element": {"Ce": {"coordination": 7.0, "bond_A": 2.264, "bader_charge_e": 2.41}, "Zr": {"coordination": 6.4, "bond_A": 2.121, "bader_charge_e": 2.69}, "O": {"coordination": 3.2, "bond_A": 2.129, "bader_charge_e": -1.33}}, "mean_anion_shifts_from_fluorite_A": {"tetragonal_along_a": 0.312, "polar_along_c": -0.177, "antipolar_along_c": 0.154}, "mean_stress_in_the_plane_GPa": -9.9}, "gap_eV": {"r²SCAN+rVV10": 2.57, "HSE06": 4.15}}}, "across the cation planes": {"motion": "The threefold oxygens go on through a plane of cations, by the Pbcm structure. That moves charge the opposite way to the other two routes.", "barrier_meV_per_formula_unit": {"r²SCAN+rVV10": 102.1, "r²SCAN": 117.4, "PBEsol": 108.2, "LDA": 102.7, "HSE06": 137.5}, "polarisation_uC_per_cm2": {"r²SCAN+rVV10": 65.2, "r²SCAN": 67.4, "PBEsol": 66.2, "LDA": 66.1}, "steepest_slope_as_a_field_there_and_back_MV_per_cm": {"r²SCAN+rVV10": [12.0, 11.1], "r²SCAN": [13.3, 12.3], "PBEsol": [13.7, 12.4], "LDA": [13.2, 12.3]}, "reversed_state's_energy_meV_per_formula_unit": {"r²SCAN+rVV10": 7.5, "r²SCAN": 8.3, "PBEsol": 8.0, "LDA": 8.4}, "r²SCAN+rVV10": {"polarisation_normal_to_the_film_uC_per_cm2": 39.4, "anions'_mean_travel_against_the_cations_A": 0.669, "effective_charge_of_an_anion_over_that_travel_e": -2.03, "images": {"charge_switched_uC_per_cm2": [0.0, 7.7, 17.3, 30.4, 46.6, 65.0, 82.4, 97.7, 111.2, 122.2, 130.5], "energy_meV_per_formula_unit": [0.0, 4.3, 20.4, 50.9, 86.9, 102.4, 92.0, 64.7, 33.5, 13.4, 7.5], "largest_force_left_eV_per_A": 0.05}}, "top": {"r²SCAN+rVV10": {"a_b_c_A": [5.226, 5.011, 4.989], "angles_deg": [88.8, 88.5, 88.1], "volume_per_cation_site_A3": 32.63, "by_element": {"Ce": {"coordination": 6.5, "bond_A": 2.249, "bader_charge_e": 2.39}, "Zr": {"coordination": 6.2, "bond_A": 2.118, "bader_charge_e": 2.67}, "O": {"coordination": 3.1, "bond_A": 2.114, "bader_charge_e": -1.33}}, "mean_anion_shifts_from_fluorite_A": {"tetragonal_along_a": 0.386, "polar_along_c": 0.613, "antipolar_along_c": 0.615}, "mean_stress_in_the_plane_GPa": -9.2}, "gap_eV": {"r²SCAN+rVV10": 2.45, "HSE06": 4.08}}}}, "easiest_uniform_route": {"r²SCAN+rVV10": "with the layers changing roles", "r²SCAN": "with the layers changing roles", "PBEsol": "with the layers changing roles", "LDA": "with the layers changing roles", "HSE06": "with the layers changing roles"}, "lowest_free_path_found": {"search": "PET-MAD relaxed 14 paths, towards 3 reversed states. The one that was kept, by its r²SCAN+rVV10 top, began as the route with the layers changing roles, taken as a moving front. It has 2 high summits in PET-MAD, of which r²SCAN+rVV10 refined 1.", "barrier_meV_per_formula_unit": {"r²SCAN+rVV10": 5.5, "r²SCAN": 3.8, "PBEsol": 3.4, "LDA": 2.1, "HSE06": 2.1}, "PET-MAD": {"deepest_well_on_the_way_under_both_polar_states_meV_per_formula_unit": 54}, "r²SCAN+rVV10": {"barrier_eV_per_cell": 0.18, "barrier_over_the_lowest_uniform_one": 0.5, "rows_of_oxygen_at_the_top": {"under a fifth of the way": 0, "on their way": 6, "over four fifths of the way": 10}}, "top": {"r²SCAN+rVV10": {"a_b_c_A": [5.209, 5.068, 5.109], "angles_deg": [86.8, 87.5, 87.7], "volume_per_cation_site_A3": 33.61, "by_element": {"Ce": {"coordination": 7.2, "bond_A": 2.273, "bader_charge_e": 2.41}, "Zr": {"coordination": 6.6, "bond_A": 2.126, "bader_charge_e": 2.69}, "O": {"coordination": 3.3, "bond_A": 2.133, "bader_charge_e": -1.33}}, "mean_anion_shifts_from_fluorite_A": {"tetragonal_along_a": 0.312, "polar_along_c": -0.208, "antipolar_along_c": 0.181}, "mean_stress_in_the_plane_GPa": -10.2}, "gap_eV": {"r²SCAN+rVV10": 2.46, "HSE06": 4.02}}}, "changes": {"from": "ZrO2 with Ce on 6.25% of the cation sites, as a (111) film at 0% biaxial strain", "the barrier to uniform reversal by the tetragonal structure, in meV per formula unit": {"r²SCAN+rVV10": -7.2, "r²SCAN": -10.0, "PBEsol": -8.3, "HSE06": -12.2, "methods_agree_on_the_sign": "yes"}, "the barrier to uniform reversal with the layers changing roles, in meV per formula unit": {"r²SCAN+rVV10": -21.2, "r²SCAN": -23.7, "PBEsol": -21.9, "LDA": -18.7, "HSE06": -26.2, "methods_agree_on_the_sign": "yes"}, "the barrier to uniform reversal across the cation planes, in meV per formula unit": {"r²SCAN+rVV10": -30.6, "r²SCAN": -27.4, "PBEsol": -29.4, "LDA": -34.5, "HSE06": -27.6, "methods_agree_on_the_sign": "yes"}, "the barrier on the lowest free path found, in meV per formula unit": {"r²SCAN+rVV10": -25.3, "r²SCAN": -26.7, "PBEsol": -26.0, "LDA": -23.2, "HSE06": -28.6, "methods_agree_on_the_sign": "yes"}, "the polarisation that reverses by the tetragonal structure, in μC/cm²": {"r²SCAN+rVV10": 5.9, "r²SCAN": 5.2, "PBEsol": 4.9, "LDA": 5.2, "methods_agree_on_the_sign": "yes"}, "the polarisation that reverses across the cation planes, in μC/cm²": {"r²SCAN+rVV10": -3.0, "r²SCAN": -2.3, "PBEsol": -2.0, "LDA": -2.2, "methods_agree_on_the_sign": "yes"}}, "r²SCAN+rVV10_structure_at_the_top_with_the_layers_changing_roles": {"cell_A": [[10.464, 0.257, 0.289], [0.204, 10.127, 0.289], [0.204, 0.257, 10.202]], "fractional_positions": {"Ce": "0.0052 0.9994 0.0233; 0.2441 0.5060 0.2748", "Zr": "0.0100 0.9926 0.5296; 0.9871 0.2610 0.2835; 0.9853 0.2576 0.7758; 0.0081 0.4943 0.0267; 0.0103 0.4909 0.5319; 0.9826 0.7577 0.2772; 0.9848 0.7509 0.7721; 0.2412 0.0006 0.2834; 0.2482 0.0044 0.7776; 0.2635 0.2583 0.0311; 0.2628 0.2587 0.5333; 0.2450 0.5030 0.7812; 0.2637 0.7643 0.0326; 0.2617 0.7610 0.5378; 0.5098 0.9926 0.0285; 0.5098 0.9922 0.5314; 0.4887 0.2510 0.2752; 0.4895 0.2551 0.7776; 0.5101 0.4920 0.0307; 0.5075 0.4927 0.5291; 0.4877 0.7593 0.2804; 0.4883 0.7528 0.7774; 0.7428 0.0052 0.2836; 0.7420 0.9988 0.7825; 0.7627 0.2621 0.0373; 0.7611 0.2612 0.5353; 0.7407 0.5029 0.2830; 0.7404 0.5015 0.7819; 0.7601 0.7570 0.0349; 0.7606 0.7605 0.5334", "O": "0.1707 0.1079 0.1229; 0.0761 0.1028 0.3685; 0.1713 0.0993 0.6121; 0.0945 0.1163 0.8627; 0.1093 0.3636 0.1518; 0.1347 0.3580 0.4079; 0.1125 0.3624 0.6557; 0.1469 0.3681 0.9038; 0.1609 0.6073 0.1042; 0.0749 0.6101 0.3762; 0.1663 0.6038 0.6185; 0.0780 0.6032 0.8650; 0.1161 0.8586 0.1591; 0.1440 0.8656 0.4072; 0.1096 0.8632 0.6554; 0.1483 0.8672 0.8990; 0.4205 0.1436 0.1240; 0.3255 0.1522 0.3689; 0.4162 0.1419 0.6287; 0.3349 0.1468 0.8751; 0.3657 0.3812 0.1454; 0.3976 0.3835 0.4050; 0.3589 0.3858 0.6519; 0.3971 0.3904 0.8995; 0.4121 0.6414 0.1311; 0.3337 0.6558 0.3813; 0.4157 0.6419 0.6300; 0.3277 0.6503 0.8735; 0.3604 0.8885 0.1533; 0.3941 0.8944 0.4040; 0.3613 0.8852 0.6531; 0.3966 0.8883 0.9027; 0.6668 0.1066 0.1225; 0.5803 0.1057 0.3751; 0.6671 0.1070 0.6225; 0.5852 0.1062 0.8727; 0.6128 0.3645 0.1548; 0.6440 0.3659 0.4039; 0.6107 0.3663 0.6538; 0.6446 0.3628 0.9029; 0.6630 0.6050 0.1210; 0.5790 0.6064 0.3732; 0.6641 0.6083 0.6233; 0.5798 0.6047 0.8746; 0.6096 0.8641 0.1527; 0.6421 0.8655 0.4030; 0.6116 0.8658 0.6553; 0.6430 0.8628 0.9026; 0.9119 0.1522 0.1353; 0.8256 0.1529 0.3754; 0.9198 0.1483 0.6242; 0.8367 0.1399 0.8807; 0.8586 0.3927 0.1527; 0.8909 0.3946 0.4046; 0.8587 0.3894 0.6533; 0.8937 0.3855 0.9037; 0.9166 0.6468 0.1247; 0.8227 0.6531 0.3711; 0.9146 0.6452 0.6233; 0.8272 0.6420 0.8758; 0.8525 0.8850 0.1556; 0.8930 0.8920 0.4020; 0.8580 0.8895 0.6487; 0.8885 0.8791 0.8967"}}, "notes_on_the_results": {"doubts": ["In r²SCAN+rVV10 the band with the layers changing roles passes through a structure 29 meV per formula unit below both polar states. The barrier that is given counts from the start, and the climb out of that structure is larger.", "In PET-MAD the free path passes through a structure 54 meV per formula unit below both polar states. The barrier that is given counts from the start, and the climb out of that structure is larger.", "On the free path HSE06 has only a point at the r²SCAN+rVV10 top, and is much lower there. Its own top may lie elsewhere on that path and be higher."]}, "run_times": ["tighter r²SCAN+rVV10 relaxations of the phases in our DFT code, 6 runs (96 atoms): 100 to 203 s each on 8 vCPUs (AMD EPYC, Intel Xeon).", "one route's r²SCAN+rVV10 relaxations and elastic bands in our DFT code, with starts and steps from PET-MAD, 4 runs (96 atoms): 518 to 864 s each on 8 vCPUs (AMD EPYC, Intel Xeon).", "a search for paths with PET-MAD, and its r²SCAN+rVV10 saddles in our DFT code, 2 runs (96 atoms): 1,156 to 2,622 s each on 16 vCPUs (Intel Xeon).", "r²SCAN+rVV10 single points in our DFT code, with a search for lower electronic states and Bader charges (96 atoms): 2,584 s on 8 vCPUs (AMD EPYC).", "the phases, bands and saddle relaxed again in r²SCAN, in our DFT code, with steps from PET-MAD (96 atoms): 2,475 s on 8 vCPUs (AMD EPYC).", "tighter r²SCAN relaxations of the phases in our DFT code (96 atoms): 514 s on 8 vCPUs (Intel Xeon).", "r²SCAN single points in our DFT code, with a search for lower electronic states (96 atoms): 598 s on 8 vCPUs (AMD EPYC).", "the phases, bands and saddle relaxed again in PBEsol, in our DFT code, with steps from PET-MAD (96 atoms): 1,954 s on 8 vCPUs (AMD EPYC).", "tighter PBEsol relaxations of the phases in our DFT code (96 atoms): 160 s on 8 vCPUs (AMD EPYC).", "PBEsol single points in our DFT code, with a search for lower electronic states (96 atoms): 358 s on 8 vCPUs (AMD EPYC).", "the phases, bands and saddle relaxed again in LDA, in our DFT code, with steps from PET-MAD (96 atoms): 2,633 s on 8 vCPUs (Intel Xeon).", "tighter LDA relaxations of the phases in our DFT code (96 atoms): 476 s on 8 vCPUs (Intel Xeon).", "LDA single points in our DFT code, with a search for lower electronic states (96 atoms): 352 s on 8 vCPUs (AMD EPYC).", "HSE06 single points in our DFT code, with a search for lower electronic states, 2 runs (96 atoms): 42 to 87 s each on one H100.", "r²SCAN+rVV10 single points in our DFT code, with a search for lower electronic states and Berry phases (96 atoms): 3,325 s on 8 vCPUs (Intel Xeon).", "r²SCAN single points in our DFT code, with a search for lower electronic states and Berry phases (96 atoms): 1,294 s on 8 vCPUs (AMD EPYC).", "PBEsol single points in our DFT code, with a search for lower electronic states and Berry phases (96 atoms): 2,437 s on 8 vCPUs (Intel Xeon).", "LDA single points in our DFT code, with a search for lower electronic states and Berry phases (96 atoms): 817 s on 8 vCPUs (AMD EPYC)."]}